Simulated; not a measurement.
{"formula": "Rb2GaAs2", "space_group": "P2_1/c", "property": "orbital make-up of the electronic states", "method": {"name": "r²SCAN+rVV10, with Löwdin's projections of the states", "program": "our DFT code", "known_error": "In our tests on 61 crystals, our DFT code and VASP agreed within 0.05 eV on a centre and 1 point on a share nine times in ten, but another choice of orbitals often changes a share by 10 to 60% of itself, and typically moves a centre by 0.1 eV, or by 0.3 for an early metal's d and 0.7 for a metal's p."}, "notes": ["Our DFT code projects the states on free atoms' orbitals, made orthogonal by Löwdin's method, and our own script averages over energy, so counts and shares are approximate.", "A shell's centre is the mean energy of the middle 80% of its filled states, over all its element's atoms, and its marks are the means around their 10% and 90% points. Its count includes its share of the bonds, so a formally empty shell has one too.", "Energies are from the valence-band top, and states are counted down to −17 eV. A shell may have gaps between its marks, so its centre is a mean and needn't be a level. Weight in a distant band can pull a mark far out, and the centre too.", "The shares of the highest filled and the lowest empty state are means over any states that are degenerate with them. Those within 0.3 eV can differ, since a flatter band nearby can outweigh that state.", "The rest of the states lies in shells that aren't named, such as most elements' outer s, or in no orbital, as between the atoms. At the lowest empty state it is so large that the named shells are a poor description. Most metals' empty p shells aren't projected on, so their neighbours' counts and shares take in part of that weight.", "These states are calculated without spin–orbit coupling, which would split Rb 4p.", "The remaining notes are on the crystal's structure and ground state.", "The gap in r²SCAN+rVV10 is typically 20 to 30% too narrow, by our tests."], "structure": {"cell": {"a": 8.946, "b": 14.69, "c": 11.629, "beta": 118.32}, "sites": [["Rb", "4e", 0.0005, 0.1139, 0.4322], ["Rb", "4e", 0.0817, 0.1349, 0.9049], ["Rb", "4e", 0.2837, 0.6098, 0.4728], ["Rb", "4e", 0.475, 0.6282, 0.9613], ["Ga", "4e", 0.3626, 0.2136, 0.7466], ["Ga", "4e", 0.4995, 0.5607, 0.2586], ["As", "4e", 0.1281, 0.1954, 0.2149], ["As", "4e", 0.2253, 0.0388, 0.2211], ["As", "4e", 0.3005, 0.0536, 0.7456], ["As", "4e", 0.3864, 0.7126, 0.2264]], "relaxed_in": "r²SCAN+rVV10", "starting_structure": "a measured one from the Crystallography Open Database"}, "values": {"filled_shells": {"Rb 4p": {"electrons_per_atom": 6.0, "centre_eV": -11.9, "lower_mark_eV": -12.2, "upper_mark_eV": -11.6}, "Ga 4s": {"electrons_per_atom": 1.1, "centre_eV": -6.72, "lower_mark_eV": -11.4, "upper_mark_eV": -4.0}, "Ga 4p": {"electrons_per_atom": 2.0, "centre_eV": null, "lower_mark_eV": null, "upper_mark_eV": -0.9}, "As 4s": {"electrons_per_atom": 1.6, "centre_eV": -10.1, "lower_mark_eV": -12.2, "upper_mark_eV": -5.7}, "As 4p": {"electrons_per_atom": 4.0, "centre_eV": -1.98, "lower_mark_eV": -5.3, "upper_mark_eV": -0.6}}, "shares_within_0.3_eV_of_the_valence_band_top_percent": {"As 4p": 86, "Ga 4p": 7, "the rest": 7}, "shares_within_0.3_eV_of_the_conduction_band_bottom_percent": {"Ga 4p": 39, "As 4p": 20, "As 4s": 7, "Ga 4s": 2, "the rest": 31}, "shares_of_the_highest_filled_state_percent": {"As 4p": 90, "Ga 4p": 4, "the rest": 6}, "shares_of_the_lowest_empty_state_percent": {"As 4s": 23, "As 4p": 15, "Ga 4s": 5, "Ga 4p": 3, "the rest": 54}}, "ground_state": {"method": "r²SCAN+rVV10", "program": "our DFT code", "energy_above_hull_meV_per_atom": 0, "magnetic_order": "none"}, "notes_on_the_results": {"notes": ["Part of Ga 4p lies far down, among the s bands, which pull its lower mark down to −11.0 eV, and can pull its centre too, which comes out at −3.98 eV, so neither is given as a value.", "The highest energy at which Rb 4p holds most of the states is −11.18 eV, and the next band begins 0.50 eV above that."]}, "run_times": {"this_property": ["Our DFT code, r²SCAN+rVV10 single point with density of states (40 atoms, 3×3×3 k-mesh, 168-point k-mesh for the density of states): 7.5 min on 16 vCPUs (AMD EPYC)."]}}